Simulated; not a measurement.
{"formula": "Sr3Sn2Bi4", "space_group": "C2/c", "property": "Bader charges", "method": {"name": "r²SCAN+rVV10, with Bader's analysis of the density", "program": "our DFT code", "known_error": "In our tests on over 100 crystals, our DFT code's and VASP's mean charges of an element differed by 0.01 e in the median, and by about 0.3 e at most, in perchlorates, where our DFT code's match a calculation with all the electrons."}, "notes": ["Sites are numbered by element in the order of the structure's list, and are given only where an element's atoms differ by 0.05 e or more.", "A Bader charge is not an oxidation state: in a salt it's usually smaller, and in an alloy it also counts how the atoms share the space.", "Our own script averages the atoms' charges, and gives any maximum of the density on a bond between two like atoms of a non-metal or metalloid to those atoms.", "Electrons between the atoms, as in an electride, count as an atom's unless the density has a maximum there.", "The values leave out spin–orbit coupling."], "structure": {"cell": {"a": 13.565, "b": 10.824, "c": 9.29, "beta": 108.29}, "sites": [["Sr", "4e", 0, 0.0676, 0.25], ["Sr", "8f", 0.1638, 0.3488, 0.6224], ["Sn", "8f", 0.1405, 0.2125, 0.9639], ["Bi", "8f", 0.107, 0.3645, 0.2174], ["Bi", "8f", 0.1725, 0.0409, 0.5902]], "relaxed_in": "r²SCAN+rVV10", "starting_structure": "a calculated one from the Alexandria database"}, "values": {"mean_charges_e": {"Sr": 1.4, "Sn": -0.22, "Bi": -0.94}, "charges_of_unlike_sites_e": {"Bi1": -0.77, "Bi2": -1.11}, "mean_basin_volumes_Å3": {"Sr": 22.1, "Sn": 38.5, "Bi": 45.1}}, "ground_state": {"method": "r²SCAN+rVV10", "program": "our DFT code", "energy_above_hull_meV_per_atom": 82, "magnetic_order": "none"}, "notes_on_the_results": {"notes": ["The remaining notes are on the crystal's structure and ground state.", "Spin–orbit coupling takes the ground state's density of states at the Fermi level from 0.11 to 0.09 per eV per atom."]}, "run_times": {"this_property": ["Our DFT code, r²SCAN+rVV10 single point with Bader charges (18 atoms, 144 k-points): 50 s on 16 vCPUs (Intel Xeon)."]}}